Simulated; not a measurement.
{"formula": "BaCa2BiAs", "space_group": "P4mm", "property": "Seebeck coefficient against doping and temperature", "of": {"carriers": "holes"}, "method": {"name": "Boltzmann equation at a constant relaxation time, on r²SCAN's bands with spin–orbit coupling and without rVV10", "program": "The DFT code and BoltzTraP2 26.3.1", "known_error": "In our only tests with gaps over 1 eV in r²SCAN, on three oxides and TiCoSb, whose gaps reach 2.2 eV, it fell short of all 14 measured coefficients, typically by a third."}, "notes": ["BoltzTraP2 interpolated the bands from 126 k-points that symmetry leaves distinct, and misses further points near the edges by about 1 meV.", "Each mass is that of one parabolic band with as many holes and the same conductivity or Seebeck coefficient.", "The values without an axis are for grains of all orientations side by side.", "While one sign of carrier conducts, the coefficient depends on how the relaxation time changes with energy, and not on its length. The second set of values has scattering in proportion to the density of states, which in doped crystals missed measurements by more, nearly always falling short, and sometimes had the wrong sign.", "The highest power factor is sought among the dopings of 10¹⁷ to 10²¹ per cm³ that give the coefficient the carriers' own sign, and leave the Fermi level within 0.5 eV of the gap.", "Doping only moves the Fermi level in the static crystal's bands, which is crude at 10²¹ per cm³. Phonon drag and polarons are left out, and whether the crystal can be so doped or so heated isn't calculated.", "The remaining notes are on the crystal's structure and ground state.", "Without spin–orbit coupling, the gap in r²SCAN+rVV10 of a compound of Pb, Bi or Po can be far wider than the real one, as it is in PbTe and Bi₂Te₃.", "With spin–orbit coupling a gap in r²SCAN+rVV10 is usually too narrow, so it needn't be nearer the real one than the gap without."], "caution": "Some of these results are doubtful; see the notes after them.", "values": {"net_doping_per_cm3": [1e+18, 1e+19, 1e+20, 1e+21], "seebeck_coefficient_microvolt_per_K": {"300 K": [531, 335, 156, 60], "600 K": [648, 451, 260, 101], "900 K": [707, 515, 319, 135]}, "seebeck_coefficient_with_scattering_by_density_of_states_microvolt_per_K": {"300 K": [466, 271, 95, -44], "600 K": [569, 371, 178, 5], "900 K": [604, 440, 243, 57]}, "seebeck_coefficient_by_axis_microvolt_per_K": {"a": {"300 K": [531, 335, 155, 56], "600 K": [645, 447, 256, 96], "900 K": [703, 510, 314, 129]}, "c": {"300 K": [535, 341, 194, 124], "600 K": [728, 531, 342, 171], "900 K": [765, 588, 392, 201]}}, "conductivity_over_relaxation_time_1e18_per_ohm_m_s": {"300 K": [0.033, 0.33, 3.0, 16], "600 K": [0.019, 0.19, 1.8, 11], "900 K": [0.011, 0.11, 1.1, 7.7]}, "conductivity_over_relaxation_time_by_axis_1e18_per_ohm_m_s": {"a": {"300 K": [0.048, 0.47, 4.4, 22], "600 K": [0.028, 0.28, 2.6, 15], "900 K": [0.016, 0.16, 1.5, 11]}, "c": {"300 K": [0.0029, 0.029, 0.25, 3.3], "600 K": [0.0026, 0.026, 0.25, 2.4], "900 K": [0.0021, 0.021, 0.21, 1.9]}}, "undoped_seebeck_coefficient_microvolt_per_K": {"900 K": -597}, "undoped_seebeck_coefficient_with_scattering_by_density_of_states_microvolt_per_K": {"900 K": -725}, "undoped_seebeck_coefficient_by_axis_microvolt_per_K": {"a": {"900 K": -534}, "c": {"900 K": -836}}, "undoped_conductivity_over_relaxation_time_1e18_per_ohm_m_s": {"900 K": 0.0016}, "undoped_conductivity_over_relaxation_time_by_axis_1e18_per_ohm_m_s": {"a": {"900 K": 0.002}, "c": {"900 K": 0.001}}, "undoped_carriers_of_each_sign_per_cm3": {"900 K": 2.4e+16}, "fermi_level_below_the_valence_band_top_eV": {"300 K": [-0.09, -0.03, 0.04, 0.17], "600 K": [-0.27, -0.15, -0.02, 0.12], "900 K": [-0.48, -0.3, -0.12, 0.07]}, "conductivity_mass_in_electron_masses": {"300 K": [0.86, 0.86, 0.93, 1.8], "600 K": [1.5, 1.5, 1.6, 2.6], "900 K": [2.5, 2.6, 2.7, 3.7]}, "seebeck_mass_in_electron_masses": {"300 K": [1.3, 1.3, 1.4, 2.1], "600 K": [1.7, 1.7, 1.7, 1.8], "900 K": [1.8, 1.8, 1.8, 1.8]}, "highest_power_factor_over_relaxation_time_1e10_W_per_m_K2_s": {"300 K": 7.4, "600 K": 15, "900 K": 16}, "doping_at_that_power_factor_per_cm3": {"300 K": 1e+20, "600 K": 3e+20, "900 K": 5e+20}, "seebeck_coefficient_at_that_power_factor_microvolt_per_K": {"300 K": 141, "600 K": 172, "900 K": 188}, "gap_of_these_bands_eV": 1.36}, "structure": {"cell": {"a": 5.318, "c": 7.054}, "sites": [["Ba", "1a", 0, 0, 0], ["Ca", "2c", 0.5, 0, 0.4284], ["Bi", "1b", 0.5, 0.5, 0.1457], ["As", "1a", 0, 0, 0.5571]], "relaxed_in": "r²SCAN+rVV10", "starting_structure": "a calculated one from the Alexandria database"}, "ground_state": {"method": "r²SCAN+rVV10", "program": "dft", "energy_above_hull_meV_per_atom": 101, "magnetic_order": "none"}, "notes_on_the_results": {"notes": ["The bands have a gap of 1.36 eV, against a gap of 1.68 eV without spin–orbit coupling.", "Within 0.3 eV of their top, the valence bands have maxima at Z (one valley), at R (2 valleys, 0.12 eV lower), at a point near k = (0.5, 0.31, 0) (4 valleys, in one spin–orbit branch, 0.19 eV lower) and at M (one valley, in one spin–orbit branch, 0.23 eV lower). Here k is in the reciprocal axes of the conventional cell. Valleys with a barrier of under 15 meV between them count as one. Where the coupling parts the spins, a valley that is named for a point may lie beside it.", "At 900 K and light doping, the undoped crystal's own electrons and holes shrink the second set's values, which then hang on the gap.", "The undoped values hang on the gap, and the coefficient above all on the assumption that electrons and holes have the same relaxation time. At 900 K they hold only for a perfect crystal, since a real one's defects can outnumber so few carriers. At 300 and 600 K the gap is too wide for the sums to give them."]}, "run_times": {"this_property": ["r²SCAN single point, 2 runs (5 atoms): 8 s (54 k-points) and 11 s (192 k-points) on 4 vCPUs (AMD EPYC).", "r²SCAN single point with band energies, 2 runs (5 atoms, 54 k-points): 7 s (bands at 7 k-points) and 12 s (bands at 40 k-points) on 4 vCPUs (AMD EPYC).", "r²SCAN+SOC single point with band energies, 2 runs (5 atoms, 54 k-points): 17 s (bands at 3 k-points) and 67 s (bands at 30 k-points) on 4 vCPUs (Intel Xeon).", "r²SCAN+SOC single point with band energies, 2 runs (5 atoms, 54 k-points): 11 s (bands at 45 k-points) and 22 s (bands at 80 k-points) on 16 vCPUs (Intel Xeon).", "BoltzTraP2, band interpolation and Boltzmann transport (5 atoms, 18 bands, 126 irreducible k-points): 10 s on 4 vCPUs (Intel Xeon).", "BoltzTraP2, band interpolation and search for valleys (5 atoms, 18 bands, 126 irreducible k-points): 8 s on 4 vCPUs (Intel Xeon).", "Together these used 18 vCPU-minutes."]}}